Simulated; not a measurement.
{"formula": "CaZnO2", "space_group": "Pna2_1", "property": "Pockels effect", "method": {"name": "r²SCAN perturbation theory for χ⁽²⁾, the Raman tensors, the Born charges and the vibrations at Γ, in a clamped cell at 0 K and at low optical frequency", "program": "The DFT code, with our own scripts for combining those by Veithen, Gonze and Ghosez's formula", "known_error": "In our tests on ten bulk crystals with gaps over 1.5 eV in r²SCAN, a main entry was typically 16% from the measured one and 0.6 to 1.3 times it, but three or four times off against films of AlN and GaN, and other entries were rougher."}, "notes": ["r is in Voigt's notation, with x, y and z along a, b and c. Symmetry gives the entries that aren't listed, and all change sign in the inverted crystal.", "Each largest value is over all polarisations of the light and directions of the field. The field's sense, which isn't given, is the one that makes r positive, and its parts' signs follow that.", "A field E changes the refractive index n by −n³rE/2.", "r²SCAN can make the gap of an oxide of Zn far too narrow and the electrons' response too large, as in our tests it made ZnO's d₃₃ three times what Zu et al. (arXiv:2304.14532) measured.", "The remaining notes are on the crystal's structure and ground state.", "The gap in r²SCAN is typically 20 to 30% too narrow, by our tests."], "caution": "The crystal's structure or ground state is in some doubt; see the notes after the results.", "structure": {"cell": {"a": 6.136, "b": 7.158, "c": 5.151}, "sites": [["Ca", "4a", 0.1047, 0.1218, 0], ["Zn", "4a", 0.0729, 0.6293, 0.019], ["O", "4a", 0.047, 0.6073, 0.4016], ["O", "4a", 0.1031, 0.1405, 0.4508]], "relaxed_in": "r²SCAN", "starting_structure": "a calculated one from the Alexandria database"}, "values": {"largest_r_pm_per_V": 1.22, "largest_n3r_pm_per_V": 8.19, "largest_n3r_over_the_permittivity_along_the_field_pm_per_V": 0.78, "of_the_largest_r": {"light_polarised": "at θ = 35° from z and φ = 0° from x", "field": "at θ = 19° from z and φ = 0° from x", "electrons_part_pm_per_V": 0.94, "ions_part_pm_per_V": 0.29, "clamped_permittivity_along_the_field": 10.8, "vibrations_that_give_most": [{"frequency_cm-1": 289, "part_pm_per_V": 0.51, "kinetic_energy": "67% on O, 17% on Zn and 16% on Ca"}, {"frequency_cm-1": 189, "part_pm_per_V": -0.25, "kinetic_energy": "61% on Ca and 35% on Zn"}, {"frequency_cm-1": 260, "part_pm_per_V": -0.17, "kinetic_energy": "50% on Ca, 28% on Zn and 21% on O"}]}, "of_the_largest_n3r_over_the_permittivity": {"light_polarised": "at θ = 43° from z and φ = 0° from x", "field": "at θ = 37° from z and φ = 0° from x", "refractive_index": 1.887, "r_pm_per_V": 1.17, "electrons_part_pm_per_V": 0.74, "ions_part_pm_per_V": 0.43, "clamped_permittivity_along_the_field": 10.0, "vibrations_that_give_most": [{"frequency_cm-1": 289, "part_pm_per_V": 0.5, "kinetic_energy": "67% on O, 17% on Zn and 16% on Ca"}, {"frequency_cm-1": 189, "part_pm_per_V": -0.19, "kinetic_energy": "61% on Ca and 35% on Zn"}]}, "r_pm_per_V": {"r33": 1.19, "r13": 1.08, "r23": 0.49, "r51": 0.43, "r42": 0.22}, "electrons_parts_pm_per_V": {"r33": 1.3, "r13": 0.19, "r23": 0.1, "r51": 0.2, "r42": 0.1}, "ions_parts_pm_per_V": {"r33": -0.11, "r13": 0.89, "r23": 0.39, "r51": 0.24, "r42": 0.12}, "refractive_indices_for_light_polarised": {"along a": 1.903, "along b": 1.871, "along c": 1.872}}, "ground_state": {"method": "r²SCAN", "program": "dft", "energy_above_hull_meV_per_atom": 91, "magnetic_order": "none"}, "notes_on_the_results": {"notes": ["The electrons' response keeps r²SCAN's own gap, which is about 2.7 eV on its k-mesh, though a mesh can miss the band edges. The cell is clamped, as above its acoustic resonances, so the part that a piezoelectric strain adds is left out.", "The product n³r is largest for about the same light and field as r.", "The remaining notes are on the crystal's structure and ground state.", "Another structure of this formula, one built by analogy with a form of SrZnO₂, in space group Pnma, lies 57 meV per atom below the crystal."]}, "run_times": {"this_property": ["r²SCAN DFPT Raman tensors and χ⁽²⁾ with their ground state (16 atoms, 80 k-points, further k-points of its own for the field's response): 1.7 min on 16 vCPUs (AMD EPYC).", "r²SCAN DFPT Γ-point phonons, permittivity and Born charges with their ground state (16 atoms, 72 k-points, further k-points of its own for the field's response): 51 s on 16 vCPUs (AMD EPYC).", "Together these used 41 vCPU-minutes."]}}